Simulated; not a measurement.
{"formula": "Sr3Co(CN)3", "space_group": "P6_3/m", "property": "refractive index and optical absorption", "method": {"name": "r²SCAN by independent particles, moved to HSE06's gap, without excitons, local fields, phonons or spin–orbit coupling", "program": "dft", "known_error": "In our tests on 54 crystals with direct gaps over 1.2 eV, it missed the refractive index measured below the gap by 3% on average, while Abbe numbers were about a quarter too high, and absorption near the edge was often only half the measured."}, "notes": ["The onsets share the error of HSE06's gap. In our tests on eight compounds of Cr, Fe, Co or Ni without moments, HSE06's gap was always wider than the measured one, by 0.5 to 2.3 eV, about as much as it lay above plain r²SCAN's.", "The remaining notes are on the crystal's structure and ground state.", "The gap in r²SCAN is typically 20 to 30% too narrow, by our tests."], "caution": "Some of these results are doubtful; see the notes after them.", "values": {"refractive_index_at_long_wavelengths": 2.53, "electronic_permittivity": 6.38, "refractive_index_at_589_nm": 3.11, "refractive_index_at_589_nm_by_polarisation": {"across c": 3.4, "along c": 2.44}, "birefringence_at_long_wavelengths": 0.528, "birefringence_at_589_nm": 0.962, "abbe_number": null, "onset_of_direct_absorption_at_1_per_μm_eV": 2.29, "onset_above_band_gap_eV": 0.6, "onset_of_direct_absorption_at_10_per_μm_eV": 2.38, "direct_absorption_at_589_nm_per_μm": 0.023, "efficiency_of_an_ideal_solar_cell_0.5_μm_thick_by_direct_absorption_percent": 11.8}, "structure": {"cell": {"a": 8.68, "c": 5.389}, "sites": [["Sr", "6h", 0.372, 0.0656, 0.25], ["Co", "2c", "1/3", "2/3", 0.25], ["C", "6h", 0.1492, 0.6957, 0.25], ["N", "6h", 0.0236, 0.7248, 0.25]], "relaxed_in": "r²SCAN", "starting_structure": "a calculated one from the Materials Project"}, "ground_state": {"method": "r²SCAN", "program": "dft", "energy_above_hull_meV_per_atom": 0, "magnetic_order": "none"}, "notes_on_the_results": {"notes": ["Every transition is moved up by 0.39 eV, which makes the least direct gap 2.02 eV, as in HSE06. The band gap in HSE06 is 1.69 eV, and without phonons nothing is absorbed between the two.", "The transition across r²SCAN's least direct gap, at Γ, is forbidden or nearly so: its Kane energy 2|p|²/m is under 0.01 eV. The first transition at that point whose mean Kane energy is 1 eV or more lies 1.13 eV higher.", "Up to 9 eV, the mean ε₂, smoothed, has peaks of 7.8 at 2.7 eV, 9.0 at 3.3 eV and 8.2 at 4.4 eV.", "Light of 589 nm lies above the direct gap, so the index there is the real part of a complex one, which we haven't tested and which can change fast with the wavelength. The mean index rises by 0.6365 from 656 to 486 nm, for an Abbe number of 3.3, which doesn't count, since the crystal absorbs at or near those wavelengths.", "Sunlight (AM1.5G) offers 22.8 mA/cm² above the band gap of 1.69 eV, of which a film 500 nm thick on a mirror, with no reflection at its front, absorbs 9.4. With only the radiative loss of a perfect absorber with that gap, a film's efficiency would be 11.8%. That counts only direct absorption. With so indirect a gap a real film also absorbs with a phonon's help, as silicon does, and could be far more efficient.", "If this gap lies between the filled and the empty d levels of Co, HSE06 may overstate it, since in pyrite it sets such levels over 1 eV farther apart than GW does (Zhang and Jiang, 2021, Front. Chem. 9, 747972). The onsets would then be too high, and the index too low."]}, "run_times": {"this_property": ["HSE06 single point with band energies (20 atoms, 45 k-points, bands at 1 k-point): 2.6 min on 16 vCPUs (AMD EPYC).", "r²SCAN single point with independent-particle optics, 2 runs (20 atoms, 96 k-points): 16 s (1 k-point for the optics, 71 empty bands) and 7.6 min (111 empty bands) on 4 vCPUs (AMD EPYC).", "Together these used 74 vCPU-minutes."]}}